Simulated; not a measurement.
{"formula": "Mn3CuAl4", "space_group": "Pmmm", "property": "magnetic ground state among collinear orders", "method": {"name": "r²SCAN", "program": "dft", "known_error": "On metals of V to Ni other than oxides and halides in our tests, it told rightly whether a magnet has a net moment or is an antiferromagnet in 82 of 96, made strong magnets' net moments 14% too large on average, and gave moments to 13 of 22 that have no magnetic order. Its competing phases and elements may have used any of our builds. Put on one zero, their energies agreed within 0.13 meV per atom in nine of ten, but about one magnetic run in fifty ended in another state."}, "notes": ["The moments are spins alone, and a site's is that within a sphere whose radius is about 0.4 of its atom's shortest bond.", "A label such as Mn1 counts that element's sites, in the structure's order.", "Plain r²SCAN's moments in the antiferromagnetic metals that we tested were about right where the measured ones are large, but 1 to 2 μB too high where those are about 2 μB or less. Plain r²SCAN also gives moments, small or large, to many metals that have no magnetic order.", "r²SCAN's large moments on Mn made several metals' volumes over 5% too large in our tests."], "caution": "Some of these results are doubtful; see the notes after them.", "structure": {"cell": {"a": 3.441, "b": 3.936, "c": 7.979}, "sites": [["Mn", "1a", 0, 0, 0], ["Mn", "2r", 0, 0.5, 0.2519], ["Cu", "1c", 0, 0, 0.5], ["Al", "1f", 0.5, 0.5, 0], ["Al", "1h", 0.5, 0.5, 0.5], ["Al", "2s", 0.5, 0, 0.2473]], "relaxed_in": "r²SCAN", "starting_structure": "a calculated one from the Alexandria database"}, "values": {"magnetic_order": "antiferromagnetic", "kind_of_order_is_decided_in_this_method": true, "net_moment_μB_per_formula_unit": 0.0, "site_moments_μB": {"Mn1": [3.04, -3.04], "Mn2": [3.0, -3.0]}, "list_of_orders": [{"order": "spins opposed in none of the Mn1–Mn2 pairs at 2.77 Å, all of the Mn1–Mn1 pairs at 3.54 Å and all of the Mn2–Mn2 pairs at 3.93 Å", "energy_meV_per_magnetic_atom": -5.1}, {"order": "parallel spins", "energy_meV_per_magnetic_atom": 0}, {"order": "the ground state's order (spins opposed in none of the Mn1–Mn2 pairs at 2.77 Å, all of the Mn1–Mn1 pairs at 3.54 Å and none of the Mn2–Mn2 pairs at 3.93 Å)", "energy_meV_per_magnetic_atom": 0.0}, {"order": "spins opposed in all of the Mn1–Mn2 pairs at 2.77 Å, none of the Mn1–Mn1 pairs at 3.54 Å and none of the Mn2–Mn2 pairs at 3.93 Å", "energy_meV_per_magnetic_atom": 65}]}, "ground_state": {"method": "r²SCAN", "program": "dft", "energy_above_hull_meV_per_atom": 17}, "notes_on_the_results": {"notes": ["By their coarse meshes of k-points, the list's energies can be several meV off.", "The crystal's relaxation moved far from the starting structure.", "Another structure of this formula, one built by analogy with a form of Mn₃CoAl₄, in space group P4/mmm, lies 15 meV per atom below the crystal.", "Spins are parallel out to 2.81 Å, and opposed in all of the Mn1–Mn1 pairs at 3.44 Å and in all of the Mn2–Mn2 pairs at 3.44 Å. The spins form alternating (100) layers, 3.4 Å apart.", "This is the lowest state found from 22 collinear starts. The list's distances and energies, per Mn, are from rougher runs with fewer k-points, on the structure relaxed from parallel spins. With the two compared states relaxed and with the full k-points, this state lies 6.0 meV per Mn below parallel spins. The order that is lowest in the list ends 4.3 meV per Mn above this one. The list leaves out further states, from +56 up."]}}